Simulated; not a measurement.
{"formula": "Ti2RhIr", "space_group": "Cmcm", "property": "relaxed structure and formation energy", "method": {"name": "r²SCAN", "program": "dft", "known_error": "On alloys and other crystals with few anions or none in our tests, it missed measured formation enthalpies by 0.05 eV per atom and volumes by 1.5% on average. Its competing phases and elements may have used any of our builds. Put on one zero, their energies agreed within 0.13 meV per atom in nine of ten, but about one magnetic run in fifty ended in another state."}, "notes": ["A learned potential took the relaxation's first steps, and DFT finished it. No distortion of lower symmetry was looked for, except any that an order of spins or orbitals brings, so the crystal may be unstable against one.", "The values with spin–orbit coupling rest on a further run, with no atom moved. All the others leave it out.", "The hull is built from a list of measured and predicted phases of these elements, in the same method. Most of those were relaxed by a learned potential and then loosely by DFT, which in a few left the potential's cell as it was.", "In our tests the cohesive energies of 22 transition metals missed by 0.4 eV per atom on average, and a compound carries its elements' errors in proportion.", "The states at the Fermi level are averaged over about 0.1 eV.", "A label such as Ti1 counts that element's sites, in the structure's order.", "The formation energy is relative to ω-Ti (lower in r²SCAN than its usual form), fcc Rh and fcc Ir."], "caution": "Some of these results are doubtful; see the notes after them.", "values": {"formation_energy_eV_per_atom": -0.895, "energy_above_hull_meV_per_atom": 0, "cohesive_energy_eV_per_atom": 6.38, "band_gap_eV": 0.0, "states_at_fermi_level_per_eV_per_atom": 0.42, "unenhanced_sommerfeld_coefficient_mJ_per_K2_per_mol_of_atoms": 0.98, "density_g_per_cm3": 10.64, "volume_Å3_per_atom": 15.25, "magnetic_order": "none", "formation_energy_with_spin_orbit_eV_per_atom": -0.891, "band_gap_with_spin_orbit_eV": 0.0, "states_at_fermi_level_with_spin_orbit_per_eV_per_atom": 0.41, "dimensions_of_bonding": 3, "is_polar": false, "nearest_neighbours_Å": {"Ti–Ir": 2.54, "Ti–Rh": 2.61}, "neighbours": {"Ti1": "2 Ir at 2.56 Å, 6 Rh (4 at 2.61 and 2 at 2.67 Å) and 6 Ti (2 at 3.03, 2 at 3.09 and 2 at 3.37 Å)", "Ti2": "5 Ir (1 at 2.54 and 4 at 2.67 Å), 8 Ti (2 at 3.03, 4 at 3.28 and 2 at 3.37 Å) and 2 Rh at 3.07 Å", "Rh": "8 Ti (4 at 2.61, 2 at 2.67 and 2 at 3.07 Å), 2 Ir at 3.00 Å and 4 Rh (2 at 3.01 and 2 at 3.03 Å)", "Ir": "7 Ti (1 at 2.54, 2 at 2.56 and 4 at 2.67 Å), 2 Rh at 3.00 Å and 2 Ir at 3.03 Å"}, "lowest_mixture_of_other_formulas": [{"formula": "TiIr", "space_group": "Cmmm", "share_of_atoms": 0.5, "formation_energy_eV_per_atom": -0.957, "structure_is_from": "OQMD"}, {"formula": "TiRh", "space_group": "Cmcm", "share_of_atoms": 0.5, "formation_energy_eV_per_atom": -0.814, "structure_is_by_analogy": true}], "energy_above_that_mixture_meV_per_atom": -10}, "structure": {"cell": {"a": 3.034, "b": 18.934, "c": 4.246}, "sites": [["Ti", "4c", 0, 0.0594, 0.25], ["Ti", "4c", 0, 0.8024, 0.25], ["Rh", "4c", 0, 0.4436, 0.25], ["Ir", "4c", 0, 0.6681, 0.25]], "relaxed_in": "r²SCAN", "before_relaxation": {"source": "a guess, made by putting other elements into another crystal's structure, and relaxing or resizing it with learned potentials", "space_group": "Cmcm", "cell": {"a": 3.03, "b": 18.913, "c": 4.285}, "sites": [["Ti", "4c", 0, 0.0588, 0.25], ["Ti", "4c", 0, 0.8023, 0.25], ["Rh", "4c", 0, 0.4422, 0.25], ["Ir", "4c", 0, 0.6685, 0.25]]}}, "notes_on_the_results": {"notes": ["Another structure of this formula, one from the Materials Project in space group Fm-3m, lies 52 meV per atom above the crystal.", "Not all of this formula's structures in our list were calculated, and another may lie nearer to the crystal in energy than the one that is 52 meV per atom higher.", "The relaxed crystal is itself among the listed phases, one built by analogy with a form of Hf₂RhIr.", "No lower state came from starting with parallel spins."]}, "run_times": {"relaxation_and_ground_state": ["The learned potential PET-MAD, first guess at the structure, which DFT may not use (8 atoms): 11 s on 4 vCPUs (Intel Xeon).", "r²SCAN single point, 5 runs (8 atoms): from 9 s (336 k-points, light settings) to 27 s (336 k-points, spin-polarised, light settings) on 4 vCPUs, summing to 90 s.", "r²SCAN relaxation (8 atoms, 384 k-points, 6 steps): 8 s on 16 vCPUs (AMD EPYC).", "r²SCAN single point with band energies (8 atoms, 450 k-points, bands at 346 k-points): 9 s on 16 vCPUs (AMD EPYC).", "r²SCAN single point with density of states (8 atoms, 200 k-points, 1,600-point k-mesh for the density of states): 10 s on 16 vCPUs (AMD EPYC).", "r²SCAN+SOC single point with density of states (8 atoms, 200 k-points, 1,600-point k-mesh for the density of states): 28 s on 16 vCPUs (AMD EPYC).", "Together these used 21 vCPU-minutes."]}}